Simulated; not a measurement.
{"property": "hyperfine couplings of a paramagnetic defect, as ESR and ENDOR would see them", "host": "β-Ga₂O₃", "formula": "Ga2O3", "defect": "Re on a site of Ga", "symbol": "Re_Ga", "charge": 1, "spin_S": "3/2", "lies_on": "site 2 of Ga's 2 kinds (6 O at a mean 2.00 Å in the crystal)", "method": "Every coupling is calculated by DFT, and not measured, in the plane-wave PAW program VASP 6.6.1 (a patched build), with the tensors as in Szász, Hornos, Marsman and Gali (Phys. Rev. B 88, 075202). Each is under its method's name: the screened hybrid HSE06; DD-PBE0, an unscreened hybrid with a share of 1/ε∞ = 0.265 of exact exchange (with ε∞ from r²SCAN in our DFT code); the meta-GGA r²SCAN; or the GGA PBEsol. With less exact exchange a trapped carrier tends to spread further. The cell has 170 sites, on r²SCAN's lattice from our DFT code, with the Γ point alone, a cutoff of 405 eV and the PAW files Ga_d_GW, O and Re_pv. The starting structure and the spin came from an earlier search over sites, shapes and spins, in r²SCAN and HSE06 in our DFT code. HSE06 relaxed it at that spin, aiming at forces under 0.05 eV/Å. Each method was then made self-consistent at that one structure and spin, from HSE06's orbitals. The contact term includes VASP's perturbative term for the core's polarisation at O and Re, which VASP finds with a GGA's potential in every method. It leaves out the frozen core's polarisation at Ga. No quadrupole coupling is given for Re, as the field gradient there depends too much on the PAW file or on spin–orbit coupling. No zero-field splitting is given, since this method can't give one for spins on heavier atoms or on separate anions. The calculation is scalar-relativistic, with no spin–orbit coupling, and so has no g shift and no orbital term. It has no vibrations either. Nuclear spins, moments and abundances are from EasySpin's table, after Stone (IAEA INDC(NDS)-0658 and 0650).", "lab_check": "For transition-metal guests' own nuclei, the method missed its check against 28 measured couplings: HSE06's median error in a coupling's size was 39%, with 8 within 30%. DD-PBE0's was 39%, r²SCAN's 51% and PBEsol's 48%. Even the 16 d³ and d⁵ ions of V to Fe, which have little orbital moment, were all too small in size in HSE06, by 30 to 57%. The 5 d⁷ and d⁸ ions of Co, Ni and Cu, whose orbital term is left out, were all too large, by 15 to 216%. For nuclei other than transition-metal guests' own, the method passed its check against 73 measured couplings of 45 centres: HSE06's median error in a coupling's size was 7%, with 65 within 30%. DD-PBE0's was 7%, r²SCAN's 10% and PBEsol's 19%. HSE06's median error in 16 measured quadrupole couplings' sizes was 8%, and 58 of 71 centres had the point group of their source's model. Signs weren't checked, and many of the measured values were read from abstracts or from others' tables. Another 8 measured centres have no finished calculation.", "known_error": "In tests in HSE06 on a few centres, the largest coupling of the atom with the most spin changed by up to 7% in a cell twice as large (5 centres, in SiC, AlN, Si₃N₄ and HfO₂), by up to 3% with a higher cutoff and finer grids (9 centres), and by under 1% when relaxed further (10). In the first two of those tests, weaker couplings changed by up to 11% and 6%. All of those were at the Γ point. For five more centres in smaller cells of InGaZnO₄, In₂O₃ and ZnO, three of them at a mean-value point, the higher cutoff and finer grids changed none by over 4%. In narrower gaps the spin reaches further, and the errors are larger: for Se⁺ in Si, in PBEsol, 512 sites on a mesh changed the nearest Si's coupling by about 20%, and a weaker one by over a factor of two. Each PAW file was tested on a few small radicals or free ions, against all-electron X2C in PySCF in the same functional, with the coupling's operator by our own code. Each isotope below has VASP's error in a for the worst test with s-like spin, and for the worst with pure p or d spin, whose a comes from polarisation alone, where there was such a test. Those errors are percentages of the all-electron HSE06 value, and a positive one lies on the side away from zero. With p or d spin, much of r²SCAN's and PBEsol's difference from HSE06 in a is this error in the core's treatment, so b and the atoms' spins compare the functionals more fairly. The field gradients weren't tested in that way. Quadrupole couplings of B, Zn, Ga, Ge and In may be somewhat off. Searching 47 defects again, with three times the random moves, found a state that was over 0.1 eV lower at 5 of their 154 stable charges (3%), all in oxides.", "definitions": "Couplings are for H = S·A·I, with the state's whole spin S, and include the sign of the isotope's magnetic moment. The isotropic part a is the contact term. The axial part b is half of the dipolar principal value of largest size, so an axial tensor has a + 2b along its axis and a − b across it. At g = 2, 28.0 MHz splits a line by 1 mT. Vzz is the electric field gradient's principal value of largest size, and η is |Vxx − Vyy|/|Vzz|. In the methods other than HSE06, b and Vzz are from the principal values whose axes lie nearest to HSE06's. An atom's spin is the net spin, in electrons, of all the space that is nearer to it than to any other atom, so a vacancy's is shared among its neighbours. The parts by angular momentum are those within its PAW sphere, which misses much of a diffuse orbital and can take in some of a neighbour's. Places are in Å from the defect's middle. They and the axes are in the Cartesian frame of the primitive cell below. A small v is a vacancy.", "notes": ["Spin lies in the d shell of Re. Except in high-spin d⁵ and octahedral d³, the missing orbital term can change its couplings by up to a factor of three, or even their sign.", "No a is given for Re. ", "Re's b may be too large, through its PAW file."], "structure_in_HSE06": {"in_words": "One Re lies on a 6-fold site of Ga, with 6 O at 2.00 to 2.06 Å.", "atoms_as_element_x_y_z_spin": ["Re 0.00 0.00 0.00 2.31", "O 0.32 -1.55 -1.22 0.12", "O 0.32 1.55 -1.22 0.12", "O -1.96 0.00 -0.42 0.12", "O 1.93 0.00 0.62 0.07", "O -0.15 -1.53 1.37 0.07", "O -0.16 1.53 1.37 0.07"]}, "spin_on_all_atoms_by_element": {"HSE06": {"Ga": 0.07, "O": 0.61, "Re": 2.31}, "DD-PBE0": {"Ga": 0.07, "O": 0.61, "Re": 2.32}, "r²SCAN": {"Ga": 0.09, "O": 0.66, "Re": 2.26}, "PBEsol": {"Ga": 0.11, "O": 0.74, "Re": 2.15}}, "isotopes": {"¹⁸⁷Re": {"I": "5/2", "γ/2π_MHz/T": 9.817, "Q_barn": 2.07, "natural_abundance_percent": 62.6, "tests_on_radicals": {"with pure d spin": {"all_electron_a_in_HSE06_MHz": -1908, "VASP's_error_percent": {"HSE06": -3, "r²SCAN": 2, "PBEsol": 18}}}}, "⁶⁹Ga": {"I": "3/2", "γ/2π_MHz/T": 10.248, "Q_barn": 0.171, "natural_abundance_percent": 60.108, "tests_on_radicals": {"with s-like spin": {"all_electron_a_in_HSE06_MHz": 1783, "VASP's_error_percent": {"HSE06": -1, "r²SCAN": -3, "PBEsol": 0}}, "with pure p spin": {"all_electron_a_in_HSE06_MHz": -310, "VASP's_error_percent": {"HSE06": 22, "r²SCAN": 31, "PBEsol": 5}}, "VASP's_error_in_b_in_HSE06_percent": -2}}, "¹⁷O": {"I": "5/2", "γ/2π_MHz/T": -5.774, "Q_barn": -0.0256, "natural_abundance_percent": 0.038, "tests_on_radicals": {"with s-like spin": {"all_electron_a_in_HSE06_MHz": -275, "VASP's_error_percent": {"HSE06": 3, "r²SCAN": 15, "PBEsol": 6}}, "with pure p spin": {"all_electron_a_in_HSE06_MHz": -58.8, "VASP's_error_percent": {"HSE06": 5, "r²SCAN": 69, "PBEsol": 19}}, "VASP's_error_in_b_in_HSE06_percent": 2}}}, "about_the_shells": "No symmetry was imposed on the runs. The approximate point group has those of the crystal's operations that keep the nearby atoms within 0.07 Å (0.2 Å in a flexible network, if its bonds match), and the main spins and their couplings within 15%, in HSE06 or on a mesh if one was run. Spins and tensors are averaged over it, since the supercell and its k-point often have less symmetry than the defect. Where they split like nuclei by more than that, the group found is too low. A shell is the nuclei of one element that lie about as far from the defect's middle and whose principal values match within about 5% of the largest, by symmetry or by chance. Its values are their mean, and its place, neighbours and axis are those of one of them. Only the defect's own atoms, those with the most spin and the most strongly coupled are given, and none that lies nearly as close to the defect's image in the next cell. The values are for one frozen structure, whose spin can be gathered on fewer atoms than ESR finds. A real centre that hops or tunnels between like distortions shows their average, and one on another of the host's sites may differ.", "approximate_point_group": "Cs", "shells": [{"nucleus": "¹⁸⁷Re", "count": 1, "role": "the defect's own and the one with the most spin in HSE06", "place_Å": "0.00 0.00 0.00", "neighbours": "6 O at 2.00 to 2.06 Å", "spin_on_each_atom": {"HSE06": 2.314, "DD-PBE0": 2.319, "r²SCAN": 2.256, "PBEsol": 2.149}, "spin_in_its_sphere_in_HSE06": {"s": 0.026, "p": 0.021, "d": 2.371}, "axial_b_MHz": {"HSE06": 7.44, "DD-PBE0": 7.37, "r²SCAN": 5.01, "PBEsol": 8.77}}, {"nucleus": "⁶⁹Ga", "count": 2, "place_Å": "0.01 -3.11 -0.05", "from_the_nearest_atom_with_the_most_spin_Å": 3.11, "neighbours": "6 O at 1.91 to 2.13 Å", "spin_on_each_atom": {"HSE06": 0.01, "DD-PBE0": 0.01, "r²SCAN": 0.012, "PBEsol": 0.015}, "spin_in_its_sphere_in_HSE06": {"s": 0.008, "p": 0.004, "d": 0.001}, "isotropic_a_MHz": {"HSE06": 48.0, "DD-PBE0": 47.1, "r²SCAN": 58.1, "PBEsol": 71.9}, "axial_b_MHz": {"HSE06": 1.27, "DD-PBE0": 1.27, "r²SCAN": 1.27, "PBEsol": 1.41}, "principal_values_in_HSE06_MHz": [50.6, 46.8, 46.7], "axis_of_b_in_HSE06": "0.03 1.00 -0.05", "quadrupole_coupling_eQVzz/h_MHz": {"HSE06": 10.7, "DD-PBE0": 10.7, "r²SCAN": 10.2, "PBEsol": 10.1}, "η_in_HSE06": 0.34}, {"nucleus": "⁶⁹Ga", "count": 2, "place_Å": "1.78 1.55 2.08", "from_the_nearest_atom_with_the_most_spin_Å": 3.15, "neighbours": "6 O at 1.91 to 2.14 Å", "spin_on_each_atom": {"HSE06": 0.007, "DD-PBE0": 0.007, "r²SCAN": 0.009, "PBEsol": 0.011}, "spin_in_its_sphere_in_HSE06": {"s": 0.005, "p": 0.003}, "isotropic_a_MHz": {"HSE06": 34.6, "DD-PBE0": 33.9, "r²SCAN": 43.1, "PBEsol": 55.8}, "axial_b_MHz": {"HSE06": 1.08, "DD-PBE0": 1.08, "r²SCAN": 1.08, "PBEsol": 1.19}, "principal_values_in_HSE06_MHz": [36.7, 33.5, 33.5], "axis_of_b_in_HSE06": "0.56 0.43 0.71", "quadrupole_coupling_eQVzz/h_MHz": {"HSE06": 11.9, "DD-PBE0": 12.0, "r²SCAN": 11.5, "PBEsol": 11.4}, "η_in_HSE06": 0.54}, {"nucleus": "⁶⁹Ga", "count": 2, "place_Å": "-0.12 -1.53 -3.02", "from_the_nearest_atom_with_the_most_spin_Å": 3.39, "neighbours": "4 O at 1.83 to 1.86 Å", "spin_on_each_atom": {"HSE06": 0.007, "DD-PBE0": 0.006, "r²SCAN": 0.008, "PBEsol": 0.009}, "spin_in_its_sphere_in_HSE06": {"s": 0.003, "p": 0.004, "d": 0.002}, "isotropic_a_MHz": {"HSE06": 21.2, "DD-PBE0": 20.8, "r²SCAN": 25.6, "PBEsol": 29.4}, "axial_b_MHz": {"HSE06": 1.25, "DD-PBE0": 1.24, "r²SCAN": 1.27, "PBEsol": 1.39}, "principal_values_in_HSE06_MHz": [23.7, 20.1, 19.9], "axis_of_b_in_HSE06": "0.15 0.11 0.98", "quadrupole_coupling_eQVzz/h_MHz": {"HSE06": 16.8, "DD-PBE0": 16.8, "r²SCAN": 16.5, "PBEsol": 16.7}, "η_in_HSE06": 0.07}, {"nucleus": "⁶⁹Ga", "count": 1, "place_Å": "3.30 0.00 -0.69", "from_the_nearest_atom_with_the_most_spin_Å": 3.37, "neighbours": "4 O at 1.82 to 1.89 Å", "spin_on_each_atom": {"HSE06": 0.005, "DD-PBE0": 0.005, "r²SCAN": 0.006, "PBEsol": 0.007}, "spin_in_its_sphere_in_HSE06": {"s": 0.003, "p": 0.003, "d": 0.001}, "isotropic_a_MHz": {"HSE06": 16.4, "DD-PBE0": 16.1, "r²SCAN": 20.0, "PBEsol": 21.4}, "axial_b_MHz": {"HSE06": 1.09, "DD-PBE0": 1.09, "r²SCAN": 1.11, "PBEsol": 1.17}, "principal_values_in_HSE06_MHz": [18.5, 15.3, 15.2], "axis_of_b_in_HSE06": "0.84 0.00 -0.54", "quadrupole_coupling_eQVzz/h_MHz": {"HSE06": 20.1, "DD-PBE0": 20.2, "r²SCAN": 19.5, "PBEsol": 19.5}, "η_in_HSE06": 0.06}, {"nucleus": "⁶⁹Ga", "count": 2, "place_Å": "-2.93 -1.55 -0.68", "from_the_nearest_atom_with_the_most_spin_Å": 3.39, "neighbours": "4 O at 1.82 to 1.85 Å", "spin_on_each_atom": {"HSE06": 0.005, "DD-PBE0": 0.005, "r²SCAN": 0.006, "PBEsol": 0.008}, "spin_in_its_sphere_in_HSE06": {"s": 0.002, "p": 0.003, "d": 0.002}, "isotropic_a_MHz": {"HSE06": 15.5, "DD-PBE0": 15.2, "r²SCAN": 19.2, "PBEsol": 22.8}, "axial_b_MHz": {"HSE06": 1.16, "DD-PBE0": 1.15, "r²SCAN": 1.18, "PBEsol": 1.26}, "principal_values_in_HSE06_MHz": [17.8, 14.4, 14.2], "axis_of_b_in_HSE06": "0.70 0.70 0.15", "quadrupole_coupling_eQVzz/h_MHz": {"HSE06": -20.7, "DD-PBE0": -20.8, "r²SCAN": -20.4, "PBEsol": -20.5}, "η_in_HSE06": 0.75}, {"nucleus": "¹⁷O", "count": 2, "place_Å": "0.32 -1.55 -1.22", "from_the_nearest_atom_with_the_most_spin_Å": 2.0, "neighbours": "2 Ga at 1.86 to 1.98 Å and 1 Re at 2.00 Å", "spin_on_each_atom": {"HSE06": 0.116, "DD-PBE0": 0.115, "r²SCAN": 0.123, "PBEsol": 0.136}, "spin_in_its_sphere_in_HSE06": {"s": 0.001, "p": 0.051}, "isotropic_a_MHz": {"HSE06": -1.76, "DD-PBE0": -1.8, "r²SCAN": -6.46, "PBEsol": -1.43}, "core's_part_of_a_in_HSE06_MHz": 3.21, "axial_b_MHz": {"HSE06": -3.29, "DD-PBE0": -3.26, "r²SCAN": -3.25, "PBEsol": -3.61}, "principal_values_in_HSE06_MHz": [-8.35, 4.34, -1.28], "quadrupole_coupling_eQVzz/h_MHz": {"HSE06": 5.11, "DD-PBE0": 5.1, "r²SCAN": 4.94, "PBEsol": 4.78}, "η_in_HSE06": 0.39}, {"nucleus": "¹⁷O", "count": 1, "place_Å": "-1.96 0.00 -0.42", "from_the_nearest_atom_with_the_most_spin_Å": 2.0, "neighbours": "2 Ga at 1.85 Å and 1 Re at 2.00 Å", "spin_on_each_atom": {"HSE06": 0.116, "DD-PBE0": 0.115, "r²SCAN": 0.123, "PBEsol": 0.135}, "spin_in_its_sphere_in_HSE06": {"p": 0.051}, "isotropic_a_MHz": {"HSE06": -0.34, "DD-PBE0": -0.39, "r²SCAN": -5.38, "PBEsol": 0.09}, "core's_part_of_a_in_HSE06_MHz": 3.25, "axial_b_MHz": {"HSE06": -3.05, "DD-PBE0": -3.02, "r²SCAN": -3.11, "PBEsol": -3.49}, "principal_values_in_HSE06_MHz": [-6.44, 4.88, 0.55], "axis_of_b_in_HSE06": "-0.12 0.00 0.99", "quadrupole_coupling_eQVzz/h_MHz": {"HSE06": 6.34, "DD-PBE0": 6.33, "r²SCAN": 6.16, "PBEsol": 6.0}, "η_in_HSE06": 0.09}], "agreement_between_methods": {"about": "Each is against HSE06. The overlap is 1 − Σ|s − s′|/Σ(|s| + |s′|) over all atoms, and is 1 where their spins are the same. The counts and the mean are over the shells above that have a principal value of 5 MHz or more in HSE06, and the mean is of the changes' sizes, in the principal value whose axis lies nearest to that of HSE06's largest. DD-PBE0 has nearly HSE06's share of exact exchange in this host, so their agreement is little test.", "DD-PBE0": {"overlap_of_the_atoms'_spins": 1.0, "shells_with_the_same_sign_of_a": "7 of 7", "same_strongest_shell": true, "mean_change_in_the_largest_principal_value_percent": 1}, "r²SCAN": {"overlap_of_the_atoms'_spins": 0.98, "shells_with_the_same_sign_of_a": "7 of 7", "same_strongest_shell": true, "mean_change_in_the_largest_principal_value_percent": 34}, "PBEsol": {"overlap_of_the_atoms'_spins": 0.94, "shells_with_the_same_sign_of_a": "6 of 7", "same_strongest_shell": true, "mean_change_in_the_largest_principal_value_percent": 32}}, "host_crystal": {"space_group": "C2/m", "primitive_cell_Å": ["0.0000 3.0398 0.0000", "-1.3888 0.0000 5.6410", "6.1283 -1.5199 0.0022"], "supercell_matrix": [[-2, -2, -1], [-4, 1, 0], [1, -1, -2]], "nearest_image_Å": 12.6}, "run_times": ["a rough start in PBEsol or PBEsol+U, an HSE06 relaxation, and the couplings in HSE06 and then in the three other methods, in VASP (170 atoms): 8,207 s on 32 vCPUs (Intel Xeon)."]}